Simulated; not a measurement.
{"formula": "SrGa2O(BO3)2", "space_group": "R32", "property": "phonon spectrum", "method": {"name": "harmonic phonons by finite displacements in r²SCAN", "program": "Our DFT code for the forces and phonopy 4.13 for the interpolation, with our own scripts for the force constants and sums", "known_error": "In our tests of r²SCAN, 11 of 136 crystals with a measured structure had an imaginary mode, and in 7 crystals whose lowest mode was at 20i to 73i cm⁻¹, VASP's lay within 9 cm⁻¹ of it."}, "notes": ["The force constants are from frozen waves at 4 distinct wavevectors, on a superlattice that is at least 9 Å across.", "The LO–TO splitting is from Born charges and ε∞ found by perturbation theory in our DFT code with r²SCAN.", "The optical frequencies at Γ are without the shift of the longitudinal modes.", "The zone's boundary is listed only where a wave doubles the cell.", "The dispersion's lines are in the reciprocal axes of the conventional cell, and run from Γ up to the wave that doubles the primitive cell. A point with * is interpolated, which is least sure for the lowest branches, and can make a real mode imaginary. At ζ = 0 the longitudinal modes have their shift for that direction. On a superlattice under 10 Å across, a low mode with * can be off by half or more, as one was in our test of HfVGe. A mode with * that lies below the lowest calculated one may be the interpolation's own error.", "A negative frequency is an imaginary one.", "Wavevectors q are in the reciprocal axes of the conventional cell.", "The remaining notes are on the crystal's structure and ground state.", "The gap in r²SCAN is typically 20 to 30% too narrow, by our tests."], "caution": "Some of these results are doubtful; see the notes after them.", "structure": {"cell": {"a": 4.938, "c": 24.954}, "sites": [["Sr", "3a", 0, 0, 0], ["Ga", "6c", 0, 0, 0.4301], ["B", "6c", 0, 0, 0.2659], ["O", "3b", 0, 0, 0.5], ["O", "18f", 0.0384, 0.7434, 0.2685]], "relaxed_in": "r²SCAN", "starting_structure": "a calculated one from the Alexandria database"}, "values": {"has_imaginary_modes": true, "most_imaginary_frequency_cm-1": -61, "most_imaginary_at": "Γ", "highest_frequency_cm-1": 1380, "optical_frequencies_at_gamma_cm-1": [-61, -61, 82, 82, 132, 132, 175, 200, 200, 204, 210, 223, 223, 330, 393, 393, 400, 400, 412, 468, 682, 682, 684, 684, 729, 751, 997, 1004, 1012, 1254, 1254, 1264, 1264], "highest_longitudinal_frequency_at_gamma_cm-1": 1380, "frequencies_at_zone_boundary_cm-1": {"q = (1/2, 0, 1/2)": [-50, 32, 69, 78, 111, 116, 133, 147, 160, 175, 208, 220, 226, 234, 241, 257, 329, 380, 390, 407, 418, 430, 443, 669, 672, 690, 694, 735, 736, 981, 1000, 1000, 1266, 1283, 1348, 1359], "q = (0, 1/2, 1)": [-27, 40, 60, 87, 91, 122, 124, 161, 170, 172, 194, 213, 228, 237, 241, 265, 329, 378, 392, 404, 424, 425, 444, 669, 674, 682, 700, 735, 736, 981, 999, 1001, 1267, 1283, 1338, 1367], "q = (0, 0, 3/2)": [-19, -19, 25, 25, 58, 58, 116, 133, 140, 140, 185, 185, 214, 229, 229, 229, 333, 392, 392, 401, 401, 444, 469, 682, 682, 684, 684, 749, 756, 1004, 1006, 1045, 1255, 1255, 1263, 1263]}, "dispersion_cm-1": {"(ζ, 0, 0)": {"ζ = 0": [-61, -56, 0, 0, 0, 82, 84, 132, 141, 175, 200, 204, 210, 215, 223, 238, 330, 393, 398, 400, 412, 452, 468, 682, 682, 684, 692, 729, 751, 997, 1004, 1012, 1254, 1263, 1264, 1380], "ζ = 3/4*": [-34, 30, 71, 74, 81, 112, 128, 142, 146, 154, 181, 186, 227, 230, 243, 251, 327, 387, 397, 408, 417, 430, 455, 676, 679, 684, 692, 737, 742, 992, 998, 1005, 1261, 1273, 1317, 1345], "ζ = 3/2": [-27, 40, 60, 87, 91, 122, 124, 161, 170, 172, 194, 213, 228, 237, 241, 265, 329, 378, 392, 404, 424, 425, 444, 669, 674, 682, 700, 735, 736, 981, 999, 1001, 1267, 1283, 1338, 1367]}, "(ζ, ζ, 0)": {"ζ = 0": [-61, -56, 0, 0, 0, 82, 84, 132, 141, 175, 200, 204, 210, 215, 223, 238, 330, 393, 398, 400, 412, 452, 468, 682, 682, 684, 692, 729, 751, 997, 1004, 1012, 1254, 1263, 1264, 1380], "ζ = 1/3*": [-34, 50, 73, 98, 110, 121, 145, 148, 179, 187, 215, 216, 220, 231, 239, 245, 314, 378, 404, 416, 421, 425, 426, 668, 678, 688, 688, 735, 735, 979, 1001, 1001, 1285, 1309, 1328, 1345], "ζ = 1/2": [-27, 40, 60, 87, 91, 122, 124, 161, 170, 172, 194, 213, 228, 237, 241, 265, 329, 378, 392, 404, 424, 425, 444, 669, 674, 682, 700, 735, 736, 981, 999, 1001, 1267, 1283, 1338, 1367]}, "(0, 0, ζ)": {"ζ = 0": [-61, -61, 0, 0, 0, 82, 82, 132, 132, 200, 200, 204, 205, 220, 223, 223, 330, 393, 393, 400, 400, 445, 468, 682, 682, 684, 684, 751, 754, 1004, 1005, 1045, 1254, 1254, 1264, 1264], "ζ = 1/4*": [-62, -57, 6, 8, 22, 80, 82, 131, 134, 196, 197, 200, 210, 221, 223, 224, 330, 393, 393, 400, 401, 445, 468, 682, 682, 684, 684, 751, 754, 1004, 1005, 1045, 1254, 1254, 1264, 1264], "ζ = 3/4*": [-55, -40, 18, 19, 64, 69, 76, 134, 138, 174, 189, 196, 214, 226, 226, 227, 332, 392, 393, 400, 401, 445, 469, 681, 682, 684, 684, 750, 755, 1004, 1005, 1045, 1255, 1255, 1264, 1264], "ζ = 3/2": [-19, -19, 25, 25, 58, 58, 116, 133, 140, 140, 185, 185, 214, 229, 229, 229, 333, 392, 392, 401, 401, 444, 469, 682, 682, 684, 684, 749, 756, 1004, 1006, 1045, 1255, 1255, 1263, 1263]}}, "density_of_states": {"bin_width_cm-1": 100, "percent_of_modes": [10, 18, 14, 8, 11, 0, 11, 6, 0, 5, 3, 0, 6, 5], "percent_imaginary": 3.1}, "mean_frequency_cm-1": null, "zero_point_energy_meV_per_atom": null, "vibrational_entropy_J_per_K_mol_atoms": null, "isochoric_heat_capacity_J_per_K_mol_atoms": null}, "ground_state": {"method": "r²SCAN", "program": "our DFT code", "energy_above_hull_meV_per_atom": 46, "magnetic_order": "none"}, "notes_on_the_results": {"notes": ["There are imaginary modes at 4 of the 4 wavevectors that were calculated. The lowest calculated mode is 61i cm⁻¹ at Γ. It has 89% of its kinetic energy on O. O moves furthest. So the crystal would distort at 0 K, unless zero-point motion prevents it. Heat can make such a structure stable, which harmonic phonons can't show.", "The sums over the modes don't count as values, since they need every mode to be real. With every imaginary mode, which is 3.1% of all, taken as a real one of the same size, the sums over the zone give a mean frequency of 489 cm⁻¹, a zero-point energy of 90.9 meV per atom, and at 298 K an entropy of 20.2 and a heat capacity of 16.5 J/(K·mol of atoms). The lowest gap in the spectrum runs from 265 to 314 cm⁻¹.", "The remaining notes are on the crystal's structure and ground state.", "Another structure of this formula, a measured one (COD 6000027) in space group Cmcm, lies 40 meV per atom below the crystal."]}, "run_times": {"this_property": ["Our DFT code, r²SCAN single point, 15 runs (12 atoms, 128 k-points): 23 to 46 s each on 4 vCPUs, summing to 8.5 min.", "Our DFT code, r²SCAN single point, 44 runs (24 atoms, 64 k-points): 6 to 27 s each on 16 vCPUs, summing to 11 min.", "Our DFT code, r²SCAN DFPT permittivity and Born charges with their ground state (12 atoms, 64 k-points, further k-points of its own for the field's response): 6 s on 16 vCPUs (AMD EPYC).", "phonopy, phonon spectrum and thermal properties from given force constants (12 atoms): 8 s on 4 vCPUs (Intel Xeon).", "phonopy, phonon density of states from given force constants (12 atoms): 4 s on 4 vCPUs (Intel Xeon).", "phonopy, phonon dispersion from given force constants (12 atoms): 1 s on 4 vCPUs (Intel Xeon).", "Together these used 3.5 vCPU-hours."]}}